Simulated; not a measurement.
{"what": "Decomposition of Hf(CH3O)(MeCp)2(CH3) in the gas", "formula": "HfC14H20O", "abbreviations": {"MeCp": "methylcyclopentadienyl, C6H7"}, "about": "The first step by which one uncharged molecule falls into two, in the gas, which competes with atomic layer deposition. Routes of several steps, chains of radicals, reactions between molecules and those on surfaces weren't searched, and any of them can be far faster. The molecule is a precursor, a co-reactant or a possible by-product of a cycle that deposits a conductor, and may never have been made. Formulas show which atoms are joined, and no multiple bonds.", "method": {"program": "The DFT code, in Gaussian basis sets, with all electrons and scalar relativity (X2C), but for the values that are marked as in plane waves.", "search": "The learned potential OrbMol-v2 searched each species' shapes, conformers and spins. It also ranked the breaking of every bond outside a ring, and the usual eliminations, in which an atom or group moves through a ring of up to six to another that then leaves. It sought the saddles of up to six with low products. DFT followed the loss of each ligand from a metal, and what the potential found likeliest of the rest. Retro-ene steps, those that break two bonds of a ring, and most within one alkyl group weren't searched.", "structures": "The lowest few forms of each low spin, and the saddles, were relaxed in PBE0-D3(BJ), which also gave the harmonic vibrations. That used x2c-TZVPPall on C and H, and the energies' basis on other atoms.", "energies": "Single points on those structures, each with a search for lower electronic states, in x2c-TZVPPall (quadruple zeta from K on) with added diffuse functions, and with no counterpoise correction. Open shells are unrestricted, and so is a singlet where that lowers it. Each species has the spin that is lowest in ωB97M-V, which is the main method, and a saddle has the molecule's. ωB97M(2) is a double hybrid, which can fail badly for a partly filled d shell.", "plane_waves": "Four functionals that are used on metals' surfaces are shown for comparison, and enter no rate. They are PAW single points on the same structures and spins, with 10 Å or more between periodic images, and cutoffs centred on 510 or 570 eV. RPBE has no dispersion, and optB88-vdW is close kin to rev-vdW-DF2, so their agreement shows little.", "thermal_terms": "An ideal gas of rigid rotors with unscaled harmonic vibrations, in one conformer. The entropy of modes under about 100 cm⁻¹ is damped by Grimme's formula. All the methods share these terms, and the spin–orbit shift.", "charges_and_bond_orders": "Intrinsic charges come from the DFT code's own form of intrinsic atomic orbitals, and bond orders are Wiberg–Mayer indices in similar orbitals.", "rates": "A channel with a saddle has transition-state theory's rate, with no tunnelling. One without is a rough ceiling, as no path was calculated: the equilibrium constant, times the rate at which its products would rejoin at every collision of hard spheres 5 Å across. That ceiling and kT/h cap every channel. A barrier to rejoining, a change of spin or the need to line up can make the real rate lower by powers of ten. Each is then slowed to 100 Pa of N2 by Lindemann and Hinshelwood's formula, with strong collisions and harmonic states. They're forward rates alone, and an error of 10 kJ/mol changes one 8-fold at 300 °C. The shared entropies' error can be tenfold too, and isn't in the spread."}, "check_against_measurements": "A check on 9 measured activation energies (of β-hydride elimination from alkyls of B, Al and Ga, and of the decay of SiH4, Si2H6 and GeH4) missed its marks, as only 5 gave a saddle in PBE0. With ωB97M-V added for such saddles, 9 of the same cases give one, and ωB97M-V is off by a mean of 10 kJ/mol (6.3%), and most on Si2H6, whose saddle lies under its products. Its changes between like molecules are 83% off, and too few are clear for a verdict. On 30 measured transition metals' bond enthalpies (nearly all to F, Cl or methyl, and none of them to Zr or Hf), ωB97M-V is off by a mean of 18 kJ/mol (4.8%), and passes the marks that were set beforehand. Those had too few cases like this molecule's fastest channel to check it. Against 5 measured rates of silanes' and aluminium alkyls' eliminations at high pressure, the rates were off by a mean factor of 18.1 in ωB97M-V, 19.8 in PBE0-D3(BJ) and 86.0 in r²SCAN-D4. As free-energy barriers, in ωB97M-V, 8 differences between them of over 0.2 eV (0.68 on average) were 29% off, and 100% had the right sign. So ωB97M-V missed our pass mark (tenfold, with differences under 50% off and 85% right in sign). No transition metal's rate was checked, nor the slowing at low pressure.", "searched": {"starts_of_the_molecule": 36, "channels_ranked_by_the_learned_potential": 50, "saddles_sought": 6, "saddles_that_it_found": 6}, "channels": [{"reaction": "Hf(CH3O)(MeCp)2(CH3) → Hf(HCHO)(MeCp)2 + CH4", "how": "H moves from C to C through a ring of 5 atoms, and the bond between that C and Hf breaks", "products_less_the_molecule": {"enthalpy_at_298_K_kJ_per_mol": {"ωB97M-V": 105.4, "PBE0-D3(BJ)": 101.1, "r²SCAN-D4": 96.3, "ωB97M(2)": 98.9}, "agreement": "They agree on its sign, and span 9 kJ/mol, or 9% of ωB97M-V's.", "the_same_in_plane_waves": {"rev-vdW-DF2": 92.3, "r²SCAN+rVV10": 97.5, "optB88-vdW": 98.8, "RPBE": 63.5}, "spin–orbit_shift_within_those_kJ_per_mol (self-consistent two-component PBE0's)": -0.1, "PBE0-D3(BJ)_entropy_at_298_K_and_1_bar_J_per_mol_K": 115}, "saddle": {"notes": "It's the lowest of 32 tries with the learned potential, refined in PBE0-D3(BJ). It was followed downhill to both sides in PBE0-D3(BJ).", "over_the_molecule": {"enthalpy_at_298_K_kJ_per_mol": {"ωB97M-V": 163.2, "PBE0-D3(BJ)": 145.4, "r²SCAN-D4": 140.7, "ωB97M(2)": 153.8}, "agreement": "They agree on its sign, and span 23 kJ/mol, or 14% of ωB97M-V's.", "the_same_in_plane_waves": {"rev-vdW-DF2": 133.6, "r²SCAN+rVV10": 139.1, "optB88-vdW": 142.5, "RPBE": 147.2}, "spin–orbit_shift_within_those_kJ_per_mol (self-consistent two-component PBE0's)": 0.2, "PBE0-D3(BJ)_entropy_at_298_K_and_1_bar_J_per_mol_K": -31}, "in_PBE0-D3(BJ)": {"imaginary_wavenumber_cm⁻¹": 1101, "breaking": [{"bond": "C–H", "length_Å": 1.621, "PBE0_order": 0.28}, {"bond": "Hf–C", "length_Å": 2.501, "PBE0_order": 0.43}], "forming": [{"bond": "C–H", "length_Å": 1.373, "PBE0_order": 0.44}], "atoms_Å": "Hf 0.000 0.000 0.000; C 0.080 -2.451 0.490; H 0.792 -2.275 1.297; H 0.541 -3.170 -0.191; H -0.809 -2.908 0.927; C 1.251 2.180 -2.482; H 1.111 3.173 -2.053; H 0.303 1.859 -2.917; H 1.993 2.261 -3.279; C 1.697 1.210 -1.446; C 1.996 1.493 -0.099; H 1.935 2.469 0.359; C 2.419 0.298 0.539; H 2.736 0.199 1.566; C 2.374 -0.729 -0.418; H 2.637 -1.762 -0.252; C 1.903 -0.180 -1.630; H 1.742 -0.720 -2.551; C -3.195 1.601 0.058; H -2.830 2.351 -0.642; H -3.994 2.045 0.659; H -3.623 0.788 -0.528; C -2.103 1.113 0.940; C -1.997 -0.170 1.511; H -2.696 -0.980 1.363; C -0.844 -0.204 2.342; H -0.513 -1.043 2.934; C -0.218 1.045 2.253; H 0.686 1.342 2.761; C -0.975 1.849 1.361; H -0.757 2.870 1.082; C -1.262 -0.854 -1.656; H -0.535 -1.736 -0.507; H -0.828 -1.359 -2.528; H -2.292 -1.191 -1.488; O -1.095 0.509 -1.639"}}, "forward_rate_at_300_°C": {"log10_per_s_in_100_Pa_of_N2": {"ωB97M-V": -3.2, "PBE0-D3(BJ)": -1.6, "r²SCAN-D4": -1.2, "ωB97M(2)": -2.4}, "in_ωB97M-V": {"at_high_pressure": {"log10_per_s": -3.2, "Arrhenius_energy_kJ_per_mol": 170, "log10_of_the_prefactor_per_s": 12.3}, "log10_of_the_share_of_10_Pa_of_this_reactant_that_this_step_alone_would_split_at_equilibrium": -0.1}}}, {"reaction": "Hf(CH3O)(MeCp)2(CH3) → Hf(CH3O)(MeCp)2 + CH3", "how": "a ligand leaves the metal", "products_less_the_molecule": {"enthalpy_at_298_K_kJ_per_mol": {"ωB97M-V": 280.3, "PBE0-D3(BJ)": 263.6, "r²SCAN-D4": 252.0, "ωB97M(2)": 280.6}, "agreement": "They agree on its sign, and span 29 kJ/mol, or 10% of ωB97M-V's.", "the_same_in_plane_waves": {"rev-vdW-DF2": 267.3, "r²SCAN+rVV10": 253.3, "optB88-vdW": 268.1, "RPBE": 222.3}, "spin–orbit_shift_within_those_kJ_per_mol (self-consistent two-component PBE0's)": 0.1, "PBE0-D3(BJ)_entropy_at_298_K_and_1_bar_J_per_mol_K": 170}, "ceiling_on_the_forward_rate_at_300_°C": {"log10_per_s_in_100_Pa_of_N2": {"ωB97M-V": -6.8, "PBE0-D3(BJ)": -5.3, "r²SCAN-D4": -4.2, "ωB97M(2)": -6.8}, "in_ωB97M-V": {"at_high_pressure": {"log10_per_s": -6.8, "Arrhenius_energy_kJ_per_mol": 276, "log10_of_the_prefactor_per_s": 18.4}, "log10_of_the_share_of_10_Pa_of_this_reactant_that_this_step_alone_would_split_at_equilibrium": -6.4}}}, {"reaction": "Hf(CH3O)(MeCp)2(CH3) → Hf(cyclo[C(CH2)CHCHCHCH])(MeCp)(CH3) + CH3OH", "how": "H moves from C to O through a ring of 5 atoms, and the bond between that O and Hf breaks", "products_less_the_molecule": {"enthalpy_at_298_K_kJ_per_mol": {"ωB97M-V": 236.7, "PBE0-D3(BJ)": 227.7, "r²SCAN-D4": 236.3, "ωB97M(2)": 231.7}, "agreement": "They agree on its sign, and span 9 kJ/mol, or 4% of ωB97M-V's.", "the_same_in_plane_waves": {"rev-vdW-DF2": 225.1, "r²SCAN+rVV10": 237.2, "optB88-vdW": 235.8, "RPBE": 187.8}, "spin–orbit_shift_within_those_kJ_per_mol (self-consistent two-component PBE0's)": -0.1, "PBE0-D3(BJ)_entropy_at_298_K_and_1_bar_J_per_mol_K": 157}, "saddle": {"notes": "It's the lowest of 24 tries with the learned potential, refined in PBE0-D3(BJ). Only the potential's own saddle, which lies close by, was followed downhill to both sides. In ωB97M-V's enthalpy it lies below the separate products.", "over_the_molecule": {"enthalpy_at_298_K_kJ_per_mol": {"ωB97M-V": 200.1, "PBE0-D3(BJ)": 188.2, "r²SCAN-D4": 187.5, "ωB97M(2)": 196.3}, "agreement": "They agree on its sign, and span 13 kJ/mol, or 6% of ωB97M-V's.", "the_same_in_plane_waves": {"rev-vdW-DF2": 180.0, "r²SCAN+rVV10": 185.4, "optB88-vdW": 187.8, "RPBE": 194.1}, "spin–orbit_shift_within_those_kJ_per_mol (self-consistent two-component PBE0's)": 0.2, "PBE0-D3(BJ)_entropy_at_298_K_and_1_bar_J_per_mol_K": -26}, "in_PBE0-D3(BJ)": {"imaginary_wavenumber_cm⁻¹": 913, "breaking": [{"bond": "C–H", "length_Å": 1.559, "PBE0_order": 0.3}, {"bond": "Hf–O", "length_Å": 2.224, "PBE0_order": 0.41}], "forming": [{"bond": "O–H", "length_Å": 1.124, "PBE0_order": 0.48}], "atoms_Å": "Hf 0.000 0.000 0.000; C -0.019 -2.252 0.278; H 0.509 -2.590 1.176; H 0.446 -2.770 -0.567; H -1.049 -2.615 0.362; C 0.222 1.654 -2.105; H -0.003 2.693 -1.875; H -0.880 0.557 -1.995; H 0.188 1.480 -3.184; C 1.414 1.121 -1.455; C 1.842 1.534 -0.163; H 1.685 2.516 0.254; C 2.448 0.432 0.496; H 2.881 0.439 1.485; C 2.433 -0.656 -0.384; H 2.817 -1.642 -0.176; C 1.806 -0.246 -1.581; H 1.588 -0.882 -2.427; C -2.972 1.927 -0.092; H -2.501 2.752 -0.625; H -3.826 2.327 0.462; H -3.351 1.219 -0.829; C -2.013 1.269 0.841; C -2.115 -0.039 1.361; H -2.865 -0.764 1.085; C -1.049 -0.255 2.262; H -0.856 -1.167 2.804; C -0.267 0.912 2.293; H 0.622 1.068 2.883; C -0.855 1.849 1.407; H -0.506 2.852 1.216; C -1.388 -1.430 -2.674; H -1.200 -2.396 -2.205; H -0.621 -1.258 -3.437; H -2.364 -1.457 -3.166; O -1.371 -0.411 -1.701"}}, "forward_rate_at_300_°C": {"log10_per_s_in_100_Pa_of_N2": {"ωB97M-V": -6.3, "PBE0-D3(BJ)": -5.3, "r²SCAN-D4": -5.2, "ωB97M(2)": -6.0}, "in_ωB97M-V": {"at_high_pressure": {"log10_per_s": -6.3, "Arrhenius_energy_kJ_per_mol": 208, "log10_of_the_prefactor_per_s": 12.6}, "log10_of_the_share_of_10_Pa_of_this_reactant_that_this_step_alone_would_split_at_equilibrium": -4.6}}}, {"reaction": "Hf(CH3O)(MeCp)2(CH3) → Hf(CH3O)(MeCp)(CH3) + MeCp", "how": "a ligand leaves the metal", "products_less_the_molecule": {"enthalpy_at_298_K_kJ_per_mol": {"ωB97M-V": 397.7, "PBE0-D3(BJ)": 377.4, "r²SCAN-D4": 366.8, "ωB97M(2)": 413.5}, "agreement": "They agree on its sign, and span 47 kJ/mol, or 12% of ωB97M-V's.", "the_same_in_plane_waves": {"rev-vdW-DF2": 369.2, "r²SCAN+rVV10": 374.3, "optB88-vdW": 370.2, "RPBE": 281.6}, "spin–orbit_shift_within_those_kJ_per_mol (self-consistent two-component PBE0's)": -0.5, "PBE0-D3(BJ)_entropy_at_298_K_and_1_bar_J_per_mol_K": 243}, "ceiling_on_the_forward_rate_at_300_°C": {"log10_per_s_in_100_Pa_of_N2": {"ωB97M-V": -14.1, "PBE0-D3(BJ)": -12.2, "r²SCAN-D4": -11.2, "ωB97M(2)": -15.5}, "in_ωB97M-V": {"at_high_pressure": {"log10_per_s": -14.1, "Arrhenius_energy_kJ_per_mol": 393, "log10_of_the_prefactor_per_s": 21.7}, "log10_of_the_share_of_10_Pa_of_this_reactant_that_this_step_alone_would_split_at_equilibrium": -9.8}}}, {"reaction": "Hf(CH3O)(MeCp)2(CH3) → Hf(MeCp)2(CH3) + CH3O", "how": "a ligand leaves the metal", "products_less_the_molecule": {"enthalpy_at_298_K_kJ_per_mol": {"ωB97M-V": 443.8, "PBE0-D3(BJ)": 422.4, "r²SCAN-D4": 425.3, "ωB97M(2)": 451.3}, "agreement": "They agree on its sign, and span 29 kJ/mol, or 7% of ωB97M-V's.", "the_same_in_plane_waves": {"rev-vdW-DF2": 435.0, "r²SCAN+rVV10": 427.2, "optB88-vdW": 439.5, "RPBE": 375.0}, "spin–orbit_shift_within_those_kJ_per_mol (self-consistent two-component PBE0's)": -1.1, "PBE0-D3(BJ)_entropy_at_298_K_and_1_bar_J_per_mol_K": 184}, "ceiling_on_the_forward_rate_at_300_°C": {"log10_per_s_in_100_Pa_of_N2": {"ωB97M-V": -21.0, "PBE0-D3(BJ)": -19.0, "r²SCAN-D4": -19.3, "ωB97M(2)": -21.6}, "in_ωB97M-V": {"at_high_pressure": {"log10_per_s": -21.0, "Arrhenius_energy_kJ_per_mol": 442, "log10_of_the_prefactor_per_s": 19.4}, "log10_of_the_share_of_10_Pa_of_this_reactant_that_this_step_alone_would_split_at_equilibrium": -13.4}}}], "these_channels_together": {"conditions": "10 Pa of the vapour in 100 Pa of N2. In ωB97M-V at 300 °C the fastest is Hf(CH3O)(MeCp)2(CH3) → Hf(HCHO)(MeCp)2 + CH4, which has the rate of its saddle. It's for single molecules, with no oligomer counted.", "fastest_of_them_at_300_°C": "the same in every method", "log10_of_the_forward_rate_per_s": {"100 °C": {"ωB97M-V": -11.5, "PBE0-D3(BJ)": -9.0, "r²SCAN-D4": -8.3, "ωB97M(2)": -10.2}, "200 °C": {"ωB97M-V": -6.5, "PBE0-D3(BJ)": -4.5, "r²SCAN-D4": -4.0, "ωB97M(2)": -5.5}, "300 °C": {"ωB97M-V": -3.2, "PBE0-D3(BJ)": -1.6, "r²SCAN-D4": -1.2, "ωB97M(2)": -2.4}, "400 °C": {"ωB97M-V": -0.9, "PBE0-D3(BJ)": 0.5, "r²SCAN-D4": 0.8, "ωB97M(2)": -0.2}}, "spread_across_methods_in_powers_of_ten": {"100 °C": 3.2, "200 °C": 2.5, "300 °C": 2.1, "400 °C": 1.8}, "°C_at_which_the_forward_rate_reaches_0.01_per_s": {"ωB97M-V": 350, "PBE0-D3(BJ)": 285, "r²SCAN-D4": 265, "ωB97M(2)": 315}, "°C_at_which_Hf(CH3O)(MeCp)2(CH3) → Hf(HCHO)(MeCp)2 + CH4_alone_would_split_1%_of_10_Pa_of_its_reactant_at_equilibrium": {"ωB97M-V": 120, "PBE0-D3(BJ)": 105, "r²SCAN-D4": 85, "ωB97M(2)": 95}}, "species": [{"species": "Hf(CH3O)(MeCp)2(CH3)", "spin_in_ωB97M-V": "singlet", "in_PBE0-D3(BJ)": {"ligands": [{"ligand": "CH3", "count": 1, "distances_Å": {"Hf–C": [2.259]}, "summed_bond_order": 0.82, "intrinsic_charge_e": -0.39}, {"ligand": "MeCp", "count": 1, "distances_Å": {"Hf–C": [2.509, 2.51, 2.521, 2.522, 2.524]}, "summed_bond_order": 1.16, "intrinsic_charge_e": -0.29}, {"ligand": "MeCp", "count": 1, "distances_Å": {"Hf–C": [2.499, 2.522, 2.53, 2.536, 2.554]}, "summed_bond_order": 1.14, "intrinsic_charge_e": -0.3}, {"ligand": "CH3O", "count": 1, "distances_Å": {"Hf–O": [1.934]}, "summed_bond_order": 0.99, "intrinsic_charge_e": -0.35}], "centre's_charge_e": {"intrinsic": 1.33, "Bader": 2.29}, "dipole_moment_D": 2.04, "highest_filled_level_eV": -6.3, "orbital_gap_eV": 6.01, "zero_point_energy_kJ_per_mol": 790.4, "entropy_at_298_K_J_per_mol_K": 582, "atoms_Å": "Hf 0.000 0.000 0.000; C 0.211 -2.131 0.721; H 0.922 -2.265 1.542; H 0.546 -2.773 -0.101; H -0.754 -2.518 1.062; C 0.915 2.142 -2.646; H 0.427 3.005 -2.191; H 0.179 1.625 -3.261; H 1.696 2.520 -3.311; C 1.498 1.241 -1.608; C 1.895 1.617 -0.308; H 1.795 2.607 0.111; C 2.436 0.489 0.346; H 2.817 0.457 1.355; C 2.386 -0.593 -0.556; H 2.712 -1.600 -0.355; C 1.807 -0.132 -1.753; H 1.607 -0.731 -2.630; C -3.156 1.602 -0.184; H -2.796 2.292 -0.948; H -3.996 2.079 0.328; H -3.528 0.709 -0.686; C -2.079 1.258 0.785; C -1.996 0.088 1.562; H -2.686 -0.741 1.521; C -0.842 0.166 2.380; H -0.511 -0.586 3.078; C -0.199 1.380 2.101; H 0.713 1.737 2.554; C -0.943 2.041 1.091; H -0.718 3.007 0.662; C -1.499 -0.643 -2.799; H -2.012 -1.608 -2.879; H -0.608 -0.689 -3.440; H -2.168 0.124 -3.209; O -1.182 -0.371 -1.485"}}, {"species": "Hf(CH3O)(MeCp)2", "spin_in_ωB97M-V": "doublet", "spins_relaxed_in_DFT": ["doublet"], "in_PBE0-D3(BJ)": {"ligands": [{"ligand": "MeCp", "count": 1, "distances_Å": {"Hf–C": [2.449, 2.466, 2.474, 2.487, 2.516]}, "summed_bond_order": 1.29, "intrinsic_charge_e": -0.34}, {"ligand": "MeCp", "count": 1, "distances_Å": {"Hf–C": [2.462, 2.483, 2.491, 2.498, 2.507]}, "summed_bond_order": 1.27, "intrinsic_charge_e": -0.35}, {"ligand": "CH3O", "count": 1, "distances_Å": {"Hf–O": [1.94]}, "summed_bond_order": 0.98, "intrinsic_charge_e": -0.37}], "centre's_charge_e": {"intrinsic": 1.05, "Bader": 1.92}, "atoms_Å": "Hf 0.000 0.000 0.000; C -0.502 3.411 0.764; H -1.119 4.171 1.252; H 0.507 3.496 1.166; H -0.462 3.650 -0.300; C -1.070 2.050 0.990; C -2.031 1.402 0.176; H -2.482 1.820 -0.711; C -2.340 0.152 0.764; H -3.054 -0.564 0.391; C -1.530 -0.009 1.912; H -1.550 -0.840 2.598; C -0.765 1.179 2.052; H -0.032 1.368 2.822; C 2.305 -0.385 -2.598; H 2.636 -0.927 -3.488; H 3.115 -0.401 -1.870; H 2.134 0.654 -2.886; C 1.069 -0.999 -2.036; C 1.008 -2.019 -1.071; H 1.861 -2.469 -0.583; C -0.351 -2.322 -0.807; H -0.712 -3.079 -0.128; C -1.138 -1.495 -1.635; H -2.215 -1.489 -1.688; C -0.269 -0.643 -2.361; H -0.561 0.083 -3.104; C 2.708 1.430 1.091; H 3.550 0.810 1.420; H 2.285 1.914 1.982; H 3.109 2.218 0.442; O 1.770 0.672 0.420"}}, {"species": "CH3", "spin_in_ωB97M-V": "doublet", "in_PBE0-D3(BJ)": {"bond_lengths_Å": {"C–H": [1.08]}, "atoms_Å": "C 0.000 0.000 0.000; H 0.208 0.568 0.894; H -0.318 -1.029 0.076; H 0.110 0.460 -0.970"}}, {"species": "Hf(CH3O)(MeCp)(CH3)", "spin_in_ωB97M-V": "doublet", "spins_relaxed_in_DFT": ["doublet"], "in_PBE0-D3(BJ)": {"ligands": [{"ligand": "CH3", "count": 1, "distances_Å": {"Hf–C": [2.228]}, "summed_bond_order": 0.8, "intrinsic_charge_e": -0.43}, {"ligand": "MeCp", "count": 1, "distances_Å": {"Hf–C": [2.431, 2.458, 2.46, 2.545, 2.561]}, "summed_bond_order": 1.24, "intrinsic_charge_e": -0.38}, {"ligand": "CH3O", "count": 1, "distances_Å": {"Hf–O": [1.904]}, "summed_bond_order": 1.09, "intrinsic_charge_e": -0.32}], "centre's_charge_e": {"intrinsic": 1.13, "Bader": 1.92}, "atoms_Å": "Hf 0.000 0.000 0.000; C -0.575 -2.146 0.166; H 0.306 -2.793 0.246; H -1.227 -2.368 1.017; H -1.118 -2.457 -0.737; C -3.380 -0.335 -1.163; H -4.340 0.155 -1.348; H -2.972 -0.632 -2.131; H -3.573 -1.239 -0.586; C -2.454 0.583 -0.441; C -2.268 0.657 0.949; H -2.746 0.017 1.676; C -1.318 1.669 1.236; H -0.999 1.981 2.218; C -0.932 2.246 0.004; H -0.222 3.049 -0.127; C -1.602 1.550 -1.035; H -1.543 1.768 -2.091; C 3.245 0.350 -0.412; H 3.682 -0.513 -0.924; H 3.449 1.242 -1.012; H 3.746 0.464 0.554; O 1.880 0.175 -0.237"}}, {"species": "MeCp", "spin_in_ωB97M-V": "doublet", "in_PBE0-D3(BJ)": {"bond_lengths_Å": {"C–H": [1.08, 1.09], "C–C": [1.35, 1.38, 1.41, 1.45, 1.46, 1.48]}, "atoms_Å": "C 0.000 0.000 0.000; H 0.446 0.921 -0.373; H -1.075 0.029 -0.204; H 0.399 -0.838 -0.580; C 0.255 -0.192 1.443; C 0.974 0.672 2.300; H 1.438 1.600 2.006; C 0.967 0.113 3.557; H 1.430 0.522 4.445; C 0.223 -1.146 3.503; H 0.053 -1.803 4.343; C -0.203 -1.323 2.229; H -0.781 -2.150 1.843"}}, {"species": "Hf(MeCp)2(CH3)", "spin_in_ωB97M-V": "doublet", "spins_relaxed_in_DFT": ["doublet"], "in_PBE0-D3(BJ)": {"ligands": [{"ligand": "CH3", "count": 1, "distances_Å": {"Hf–C": [2.253]}, "summed_bond_order": 0.78, "intrinsic_charge_e": -0.43}, {"ligand": "MeCp", "count": 1, "distances_Å": {"Hf–C": [2.445, 2.45, 2.458, 2.495, 2.517]}, "summed_bond_order": 1.32, "intrinsic_charge_e": -0.31}, {"ligand": "MeCp", "count": 1, "distances_Å": {"Hf–C": [2.436, 2.454, 2.475, 2.478, 2.519]}, "summed_bond_order": 1.33, "intrinsic_charge_e": -0.31}], "centre's_charge_e": {"intrinsic": 1.05, "Bader": 1.84}, "atoms_Å": "Hf 0.000 0.000 0.000; C 1.040 -1.838 -0.787; H 0.731 -2.784 -0.336; H 0.734 -1.892 -1.845; H 2.133 -1.810 -0.786; C 2.218 0.911 -2.601; H 2.731 -0.048 -2.527; H 2.930 1.642 -2.994; H 1.413 0.809 -3.329; C 1.697 1.352 -1.276; C 2.257 1.063 -0.018; H 3.119 0.435 0.148; C 1.479 1.684 0.990; H 1.684 1.679 2.048; C 0.433 2.382 0.340; H -0.325 2.978 0.823; C 0.548 2.152 -1.054; H -0.087 2.563 -1.824; C -1.112 -2.611 2.127; H -0.404 -2.303 2.898; H -1.956 -3.096 2.624; H -0.625 -3.357 1.499; C -1.581 -1.446 1.325; C -1.994 -1.465 -0.022; H -1.976 -2.332 -0.665; C -2.398 -0.157 -0.400; H -2.815 0.133 -1.351; C -2.242 0.671 0.737; H -2.476 1.722 0.789; C -1.713 -0.116 1.788; H -1.485 0.224 2.787"}}, {"species": "CH3O", "spin_in_ωB97M-V": "doublet", "in_PBE0-D3(BJ)": {"bond_lengths_Å": {"C–H": [1.1, 1.11], "C–O": [1.35]}, "atoms_Å": "C 0.000 0.000 0.000; H 0.442 -0.913 -0.423; H -1.065 0.090 -0.254; H 0.047 -0.116 1.100; O 0.713 1.119 -0.273"}}, {"species": "Hf(HCHO)(MeCp)2", "spin_in_ωB97M-V": "singlet", "spins_relaxed_in_DFT": ["singlet", "triplet"], "in_PBE0-D3(BJ)": {"ligands": [{"ligand": "HCHO", "count": 1, "distances_Å": {"Hf–C": [2.163], "Hf–O": [1.97]}, "summed_bond_order": 1.7, "intrinsic_charge_e": -0.66}, {"ligand": "MeCp", "count": 2, "distances_Å": {"Hf–C": [2.476, 2.487, 2.492, 2.512, 2.546]}, "summed_bond_order": 1.16, "intrinsic_charge_e": -0.31}], "centre's_charge_e": {"intrinsic": 1.28, "Bader": 2.16}, "atoms_Å": "Hf 0.000 0.000 0.000; C -1.192 -0.708 1.660; H -0.817 -0.740 2.686; H -2.284 -0.732 1.639; O -0.599 -1.686 0.823; C -3.098 -1.362 -1.021; H -3.976 -0.964 -0.514; H -2.629 -2.101 -0.365; H -3.434 -1.873 -1.925; C -2.139 -0.272 -1.354; C -2.120 1.033 -0.806; H -2.827 1.414 -0.085; C -1.052 1.756 -1.393; H -0.800 2.787 -1.198; C -0.389 0.892 -2.288; H 0.459 1.142 -2.907; C -1.054 -0.356 -2.252; H -0.785 -1.232 -2.827; C 1.964 -1.404 2.580; H 1.795 -1.018 3.585; H 2.918 -1.933 2.579; H 1.174 -2.125 2.353; C 1.972 -0.298 1.581; C 2.471 -0.364 0.263; H 2.927 -1.233 -0.190; C 2.293 0.894 -0.360; H 2.605 1.159 -1.358; C 1.661 1.745 0.571; H 1.398 2.779 0.410; C 1.449 1.005 1.760; H 0.996 1.374 2.667"}}, {"species": "CH4", "spin_in_ωB97M-V": "singlet", "in_PBE0-D3(BJ)": {"bond_lengths_Å": {"C–H": [1.09]}, "atoms_Å": "C 0.000 0.000 0.000; H 0.445 -0.873 -0.475; H -1.022 0.125 -0.354; H -0.004 -0.137 1.080; H 0.582 0.885 -0.251"}}, {"species": "Hf(cyclo[C(CH2)CHCHCHCH])(MeCp)(CH3)", "spin_in_ωB97M-V": "singlet", "spins_relaxed_in_DFT": ["singlet", "triplet"], "in_PBE0-D3(BJ)": {"ligands": [{"ligand": "cyclo[C(CH2)CHCHCHCH]", "count": 1, "distances_Å": {"Hf–C": [2.247, 2.341, 2.385, 2.401, 2.555, 2.568]}, "summed_bond_order": 2.14, "intrinsic_charge_e": -0.51}, {"ligand": "CH3", "count": 1, "distances_Å": {"Hf–C": [2.255]}, "summed_bond_order": 0.79, "intrinsic_charge_e": -0.41}, {"ligand": "MeCp", "count": 1, "distances_Å": {"Hf–C": [2.467, 2.469, 2.489, 2.506, 2.523]}, "summed_bond_order": 1.23, "intrinsic_charge_e": -0.27}], "centre's_charge_e": {"intrinsic": 1.18, "Bader": 2.08}, "atoms_Å": "Hf 0.000 0.000 0.000; C 0.541 2.242 -0.398; H 1.598 2.496 -0.429; H -0.049 2.791 -1.126; C -0.045 2.051 0.918; C 0.664 1.296 1.908; H 1.734 1.326 2.053; C -0.221 0.397 2.528; H 0.030 -0.315 3.300; C -1.503 0.593 1.979; H -2.402 0.077 2.280; C -1.411 1.628 1.024; H -2.212 1.980 0.392; C 1.966 -1.018 0.429; H 2.205 -1.910 -0.155; H 2.154 -1.248 1.481; H 2.710 -0.253 0.150; C 1.309 -1.226 -3.047; H 2.075 -1.770 -2.495; H 1.706 -0.241 -3.296; H 1.134 -1.758 -3.986; C 0.046 -1.116 -2.263; C -0.886 -0.053 -2.326; H -0.789 0.826 -2.944; C -1.960 -0.347 -1.457; H -2.834 0.264 -1.299; C -1.692 -1.591 -0.840; H -2.326 -2.100 -0.130; C -0.461 -2.062 -1.346; H 0.031 -2.979 -1.059"}}, {"species": "CH3OH", "spin_in_ωB97M-V": "singlet", "in_PBE0-D3(BJ)": {"bond_lengths_Å": {"C–H": [1.09, 1.1], "C–O": [1.41], "O–H": [0.96]}, "atoms_Å": "C 0.000 0.000 0.000; H -0.358 0.795 -0.663; H -0.805 -0.722 0.130; H 0.231 0.434 0.979; O 1.096 -0.699 -0.547; H 1.821 -0.085 -0.672"}}], "relaxed_again_in_plane_waves": {"method": "From the same search, relaxed in rev-vdW-DF2 with the spin held, and with vibrations by finite differences. Its entropy is harmonic, at 1 bar, with softer modes raised to 50 cm⁻¹.", "species": [{"species": "Hf(CH3O)(MeCp)2(CH3)", "in_rev-vdW-DF2": {"spin": "singlet", "entropy_at_298_K_J_per_mol_K": 603, "wavenumbers_cm⁻¹_(imaginary_as_negative)": "31 36 58 89 93 104 107 120 125 150 158 189 198 213 235 242 259 273 279 324 325 338 346 445 462 574 604 606 612 613 626 626 639 769 777 781 787 820 838 844 847 871 881 926 930 965 967 1015 1016 1021 1030 1039 1042 1061 1067 1134 1142 1144 1153 1222 1225 1230 1239 1351 1353 1363 1367 1385 1392 1395 1402 1406 1407 1428 1433 1435 1441 1445 1448 1453 1485 1490 2869 2907 2918 2937 2938 2939 2977 2985 2991 2994 3021 3021 3118 3124 3126 3128 3137 3140 3152 3160"}}]}, "run_times": ["search over shapes, conformers and spins, with the learned potential OrbMol-v2, 5 runs (30 to 36 atoms): 145 to 493 s each on 16 vCPUs (AMD EPYC, Intel Xeon).", "rev-vdW-DF2 relaxations and vibrations in plane waves, in the DFT code (36 atoms): 3,455 s on 16 vCPUs (AMD EPYC).", "single points in four functionals in plane waves, in the DFT code, 9 runs (23 to 36 atoms): 101 to 529 s each on 16 vCPUs (AMD EPYC, Intel Xeon).", "PBE0-D3(BJ) relaxations and vibrations, in the DFT code, 6 runs (23 to 36 atoms): 842 to 1,944 s each on 16 vCPUs (AMD EPYC, Intel Xeon).", "single points in four functionals, with PBE0's charges and bond orders, in the DFT code, 8 runs (23 to 36 atoms): 171 to 641 s each on 16 vCPUs (AMD EPYC, Intel Xeon).", "survey of the ways to fall apart, with the learned potential OrbMol-v2 (36 atoms): 158 s on 16 vCPUs (Intel Xeon).", "PBE0 single points without and with spin–orbit coupling, in the DFT code, 7 runs (30 to 36 atoms): 36 to 293 s each on 16 vCPUs (AMD EPYC, Intel Xeon).", "CCSD(T), not tried on CPUs once it had given no value on a GPU, 7 runs: 1 to 4 s each on 4 vCPUs (AMD EPYC, Intel Xeon).", "search over shapes, conformers and spins, with the learned potential OrbMol-v2, 6 runs (4 to 23 atoms): 13 to 186 s each on 4 vCPUs (AMD EPYC, Intel Xeon).", "PBE0-D3(BJ) relaxations and vibrations, in the DFT code, 5 runs (4 to 13 atoms): 8 to 56 s each on 4 vCPUs (AMD EPYC).", "single points in four functionals, with PBE0's charges and bond orders, in the DFT code, 5 runs (4 to 13 atoms): 8 to 61 s each on 4 vCPUs (AMD EPYC).", "PBE0 single points without and with spin–orbit coupling, in the DFT code, 5 runs (4 to 13 atoms): 3 to 22 s each on 4 vCPUs (AMD EPYC).", "CCSD(T) in a triple-zeta basis, and MP2 in a quadruple-zeta one, in the DFT code, 4 runs (4 to 6 atoms): 4 to 20 s each on 4 vCPUs (AMD EPYC).", "single points in four functionals in plane waves, in the DFT code, 5 runs (4 to 13 atoms): 44 to 134 s each on 8 vCPUs (AMD EPYC).", "PBE0 single points without and with spin–orbit coupling, in the DFT code (23 atoms): 90 s on 8 vCPUs (AMD EPYC).", "CCSD(T) in a triple-zeta basis, and MP2 in a quadruple-zeta one, in the DFT code (13 atoms): 173 s on 16 vCPUs (AMD EPYC).", "search for a saddle point, with the learned potential OrbMol-v2, 6 runs (36 atoms): 468 to 1,076 s each on 16 vCPUs (AMD EPYC, Intel Xeon).", "PBE0-D3(BJ) saddle search and vibrations, in the DFT code, 2 runs (36 atoms): 731 to 1,476 s each on 16 vCPUs (AMD EPYC)."]}